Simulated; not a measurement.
{"subject": "Diffusion of one Pt adatom at an A step (with a square microfacet) of Zn(0001)", "series": ["Adatoms at an A step (with a square microfacet) of Zn(0001), in which the adatom changes", "Pt adatoms at an A step (with a square microfacet) of metals' close-packed faces, in which the substrate's metal changes"], "substrate": "The cell has Zn₁₀₈ and one adatom, in 7.78 × 18.63 Å at 90°, and is 25.7 Å high. It was cut from the hcp crystal (a = 2.594 Å in r²SCAN+rVV10, and r²SCAN+rVV10's c/a of 1.881), with close-packed rows along x, and its lowest 54 atoms are held. The slab is the vicinal (1 0 -1 8) face, whose straight steps have no kinks and lie only four or five rows apart. The clean slab was relaxed in each semilocal method, also from one random shake, which found nothing lower by over 0.02 eV. No other reconstruction was tried, whatever the real face does.", "method": {"r²SCAN+rVV10": "Plane-wave PAW in the DFT code, with a cutoff of 570 eV (the middle of a smooth one), 4 × 2 k-points shifted off Γ, Gaussian smearing of 0.15 eV extrapolated to zero, and a dipole correction. Sites and saddles were run without spin, unless a test of each found a lower magnetic state. Each site and saddle is converged to 0.03 eV/Å on DFT's own forces, and each saddle's DFT curvature along its path is negative or nearly zero, unless a doubt says otherwise. Forces had an SCF tolerance of 1e-6 eV an atom, which is looser than the default. Each energy had the default, and the program's search for lower electronic states.", "PBEsol": "Converged in the same way at its own lattice constant (+0.1%), with a cutoff of 420 eV. Its points began at r²SCAN+rVV10's, and it had no search of its own for other sites or paths.", "RPBE": "Converged in the same way at its own lattice constant (+3.2%), with a cutoff of 420 eV. Its points began at r²SCAN+rVV10's, and it had no search of its own for other sites or paths.", "search": "The learned potential PET-MAD-S v1.6.0 and then PET-OMAD-S v1.0.0, corrected to this case's 30 r²SCAN+rVV10 points, proposed the structures. From 18 unlike places it found 1 site and traced 1 path between sites. Exchange with the surface's atoms isn't covered. Every energy here is DFT's, but which sites a saddle joins, and the stability of each point in other directions, rest on that corrected potential.", "left_out": "The energies have no zero-point or thermal part, and no spin–orbit coupling. The cell is neutral, and the surface has no defects but those named."}, "known_errors": ["Against 5 measured barriers along steps, r²SCAN+rVV10's median error is 35% (0.27 eV), and against 10 measured Ehrlich–Schwoebel barriers it is 0.15 eV (120% of their mean size), with 0.68 eV the worst. PBEsol's are 39% and 136%, and RPBE's 30% and 98%. Always guessing the median measured value would err by 18% and 0.05 eV (44%), so both miss our marks. It was noticed afterwards that one measured descent probably counts from a trap at the step's brink. Counted so, r²SCAN+rVV10's median error falls to 0.10 eV (85%), which still misses. Real steps have kinks, at which descent can be easier. On flat faces, mostly of metals, r²SCAN+rVV10's barriers have a median error of 26% against 87 measurements, which misses our mark of 20%.", "Against 26 measured adsorption energies of metal atoms, nearly all on metals, r²SCAN+rVV10's median error is 26% (0.53 eV; always guessing the measured median gives 15%), and it binds too strongly in 21. That misses our mark of 10%.", "A harder search from other starts, begun on another potential, was made for 7 random cases of this sort (1 slower one had not ended, and may do worse). It changed none of 27 barriers by over 0.03 eV, and 1 more had a value in only one of the searches. Rearranged structures are only met by chance, and it met one over 0.1 eV below the usual search's lowest in none of those cases.", "In 4 random cases at steps, one more layer with a finer k-mesh and more vacuum changed barriers by a mean of 0.02 eV (4% of their mean size) and at most 0.05 eV, and adsorption energies by a mean of 0.01 eV (1% or less of their mean size) and at most 0.01 eV. It changed one case's Ehrlich–Schwoebel barriers by more, from +0.09 to -0.06 eV by a hop, and from -0.07 to -0.16 by exchange. Wider terraces weren't tried. "], "meanings": "An adsorption energy is from the clean slab and the free atom, and is negative where the atom binds. The terrace's hop runs along the step, between the first and second rows behind the edge's own. A barrier for descending counts from the lowest site at the brink, or from the terrace's if the brink has none. An Ehrlich–Schwoebel barrier is the descent's saddle less that of the terrace's hop. In an exchange the adatom takes the place of an atom of the edge, and pushes it out to the step's foot. Exchange on the terrace and along the foot isn't covered, though on some (100) faces it is the terrace's easier move.", "doubts": ["Some of these results are doubtful; see the notes after them."], "energies_eV": {"barrier for hopping along the step's foot": {"r²SCAN+rVV10": 0.14, "PBEsol": 0.153, "RPBE": 0.107}, "adsorption energy at the step's foot": {"r²SCAN+rVV10": -6.156, "PBEsol": -6.395, "RPBE": -5.156}, "adsorption energy in the rearranged structure": {"r²SCAN+rVV10": -6.762}}, "not_found": ["r²SCAN+rVV10 has no barrier for hopping on the terrace, as its search found no stable site or no path for that.", "r²SCAN+rVV10 has no barrier for descending by a hop, as its search found no stable site or no path for that."], "agreement_between_methods": ["The barrier for hopping along the step's foot spans 0.046 eV among these 3 methods, or 34% of their mean size.", "The adsorption energy at the step's foot spans 1.239 eV among these 3 methods, or 21% of their mean size.", "They agree on the sign of each energy that more than one of them gives."], "rates_per_second": {"about": "At 25, 100, 250 and 400 °C, for crossing one copy of that saddle from the site that its barrier counts from, by transition-state theory with no tunnelling or recrossing. The prefactors haven't been checked against measurements, and an error of 0.1 eV in a barrier changes a rate 49-fold at 25 °C and 5.6-fold at 400 °C.", "hopping along the step's foot": {"prefactor": "6.2e12, 7.8e12, 1.1e13, 1.4e13 (assumed to be kT/h, so these rates may be tenfold off or more)", "note": "The barrier is under 3 kT from 250 °C in RPBE, and from 400 °C in r²SCAN+rVV10 and PBEsol. The motion is then no longer by separate hops, and the rate is only a scale.", "r²SCAN+rVV10": "2.7e10, 1.0e11, 4.9e11, 1.3e12", "PBEsol": "1.6e10, 6.7e10, 3.7e11, 1.0e12", "RPBE": "9.7e10, 2.8e11, 1.0e12, 2.2e12", "fastest_over_slowest": "6, 4.2, 2.8, 2.2"}}, "sites_and_saddles_in_r²SCAN+rVV10": {"site at the step's foot": {"nearest_neighbours_A": "4 Zn at 2.47, 1 Zn at 2.54", "distance_beyond_the_edge's_row_A": 2.16, "height_over_the_edge's_row_A": -0.24, "most_displaced_atom_of_the_slab": "Zn, by 0.29 Å", "adatom's_Bader_charge_e": -0.84, "adatom's_Hirshfeld_moment_muB": 0.0, "change_in_the_work_function_eV": 0.09, "atoms_around_the_adatom_A": "Pt 0.00 0.00 0.00; Zn -1.35 -2.07 -0.10; Zn 1.35 -2.07 -0.10; Zn 1.38 0.08 -2.05; Zn -1.38 0.07 -2.06; Zn 0.00 2.26 -1.15; Zn 0.00 -2.12 -2.61; Zn -2.60 2.22 -1.31; Zn 2.60 2.22 -1.31"}, "saddle along the step's foot": {"nearest_neighbours_A": "1 Zn at 2.36, 1 Zn at 2.48, 2 Zn at 2.54, 2 Zn at 2.66", "distance_beyond_the_edge's_row_A": 2.33, "height_over_the_edge's_row_A": -0.5, "most_displaced_atom_of_the_slab": "Zn, by 0.79 Å", "adatom's_Bader_charge_e": -0.9, "adatom's_Hirshfeld_moment_muB": 0.0, "change_in_the_work_function_eV": 0.05, "adatom's_rough_share_of_the_motion_along_the_path": 0.21, "atoms_around_the_adatom_A": "Pt 0.00 0.00 0.00; Zn 0.00 -0.06 -2.36; Zn 0.00 -2.47 0.19; Zn 1.32 2.11 -0.52; Zn -1.32 2.11 -0.52; Zn 2.52 -0.13 -0.82; Zn -2.52 -0.13 -0.82; Zn 1.31 -2.29 -2.36; Zn -1.32 -2.29 -2.36; Zn 2.58 -2.45 0.06; Zn -2.59 -2.45 0.06"}, "rearranged structure": {"nearest_neighbours_A": "1 Zn at 2.49, 1 Zn at 2.55, 3 Zn at 2.56, 1 Zn at 2.58, 1 Zn at 2.64, 1 Zn at 2.68", "distance_beyond_the_edge's_row_A": -0.01, "height_over_the_edge's_row_A": -0.16, "most_displaced_atom_of_the_slab": "Zn, by 2.48 Å, with its neighbours 1 Pt at 2.49, 1 Zn at 2.56, 1 Zn at 2.59, 1 Zn at 2.65, 1 Zn at 2.69 Å", "adatom's_Bader_charge_e": -1.01, "adatom's_Hirshfeld_moment_muB": 0.0, "change_in_the_work_function_eV": 0.02, "atoms_around_the_adatom_A": "Pt 0.00 0.00 0.00; Zn -1.16 2.07 0.76; Zn -1.29 -2.20 -0.01; Zn 1.28 -2.21 0.04; Zn 1.33 0.00 -2.19; Zn 2.55 0.02 0.28; Zn -1.35 0.01 -2.20; Zn -2.62 0.00 0.33; Zn 0.05 2.20 -1.52; Zn 0.00 -2.22 -2.61; Zn 2.59 2.17 -1.36; Zn -2.64 2.19 -1.48"}}, "clean_surface": {"work_function_eV": {"r²SCAN+rVV10": 4.3, "PBEsol": 4.27, "RPBE": 3.96}}, "free_atom": {"moment_muB": {"r²SCAN+rVV10": 2.0, "PBEsol": 2.0, "RPBE": 2.0}, "has_fractional_occupations_in": ["PBEsol"]}, "notes_on_the_results": {"doubts": ["The search met a structure in which the atom has gone beneath the surface, or displaced or reacted with its atoms, and which is 0.61 eV lower in r²SCAN+rVV10. So any barriers are those of a metastable adatom, and the barrier to that structure, which wasn't calculated, may be lower.", "At the saddle along the step's foot an atom far from the adatom has moved by 0.5 Å, so its energy probably depends on the cell's size."]}, "run_times": ["r²SCAN+rVV10 relaxation of a bulk metal in the DFT code (2 atoms): 10 s on 8 vCPUs (AMD EPYC).", "r²SCAN+rVV10 relaxation of a clean slab (108 atoms): 30 s on one H100.", "search for sites and paths on the learned potential PET-MAD-S v1.6.0 (109 atoms): 551 s on 8 vCPUs (Intel Xeon).", "r²SCAN+rVV10 single points that steer the search in the DFT code, 6 runs (109 atoms): 15 to 35 s each on one H100.", "search for sites and paths on the learned potential PET-OMAD-S v1.0.0, corrected to the DFT points so far, 4 runs (109 atoms): 138 to 374 s each on 8 vCPUs (AMD EPYC, Intel Xeon).", "r²SCAN+rVV10 points that settle a minimum, and its search for lower states, in the DFT code, 2 runs (109 atoms): 38 to 71 s each on one H100.", "r²SCAN+rVV10 points that settle a saddle, and its search for lower states, in the DFT code, 4 runs (109 atoms): 51 to 61 s each on one H100.", "r²SCAN+rVV10 single point of a clean slab, with the search for lower states, in the DFT code (108 atoms): 45 s on one H100.", "r²SCAN+rVV10 states of a free atom in the DFT code (1 atoms): 323 s on 8 vCPUs (AMD EPYC).", "PBEsol relaxation of a bulk metal in the DFT code (2 atoms): 8 s on 8 vCPUs (AMD EPYC).", "PBEsol relaxation of a clean slab, 2 runs (108 atoms): 9 to 20 s each on one H100.", "PBEsol single point of a clean slab, with the search for lower states, in the DFT code (108 atoms): 20 s on one H100.", "PBEsol states of a free atom in the DFT code (1 atoms): 16 s on 8 vCPUs (AMD EPYC).", "PBEsol points that settle a minimum, and its search for lower states, in the DFT code (109 atoms): 25 s on one H100.", "PBEsol points that settle a saddle, and its search for lower states, in the DFT code, 3 runs (109 atoms): 30 to 31 s each on one H100.", "RPBE relaxation of a bulk metal in the DFT code (2 atoms): 8 s on 8 vCPUs (AMD EPYC).", "RPBE relaxation of a clean slab, 2 runs (108 atoms): 11 to 21 s each on one H100.", "RPBE single point of a clean slab, with the search for lower states, in the DFT code (108 atoms): 20 s on one H100.", "RPBE states of a free atom in the DFT code (1 atoms): 24 s on 8 vCPUs (AMD EPYC).", "RPBE points that settle a minimum, and its search for lower states, in the DFT code (109 atoms): 33 s on one H100.", "RPBE points that settle a saddle, and its search for lower states, in the DFT code, 3 runs (109 atoms): 46 to 55 s each on one H100."]}